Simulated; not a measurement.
{"material": "amorphous La₆₄Ti₃₆ oxide", "family": "amorphous high-κ oxides", "design": {"base": "La", "second": "Ti", "second_percent": 36, "third": null, "third_percent": 0, "fourth": null, "fourth_percent": 0, "nitrogen": 0}, "nominal_atomic_percent": {"La": 23.88, "O": 62.69, "Ti": 13.43}, "method": "One cell of this glass, which learned potentials quenched from the melt and DFT then relaxed. One cell's values scatter about the glass's. Springs kept the hot anions from pairing. So fast a quench leaves more disorder than a real glass has, and the composition may really crystallise or unmix. VASP then calculated the cells in r²SCAN+rVV10 at one k-point, without spin. A learned potential proposes how the ions follow a strain or a field, and directions in which it slides are pinned. That can leave one cell's modulus a fifth too high. The moduli are Voigt's averages, an upper bound. Neighbours are counted within 1.32 times the cation's usual distance to its three nearest anions, and their means are over the cations. The mean bond length averages each kind of bond's median. The formation energy is from the elements' crystals and molecules, with no correction. The electrons' responses are plain r²SCAN's. The spectrum is of independent electrons on a finer mesh, with the empty bands raised by HSE06's shift. Tauc's line is fitted where α is 30,000 to 200,000 per cm, and no gap is given where it ends well below the cells' lowest transitions. The index is at 633 nm, from ε∞ in a finite field, with that spectrum's dispersion.", "check_against_measurements": {"summary": "Against measurements on dense films and bulk glasses of oxides and oxynitrides, this method's mean error, and its root-mean-square error in a change, were: density 1% low and 5% (45 cases); Young's modulus 18% low and 21% (29 cases); index 1% high and 3% (34 cases); dielectric constant κ 3% low and 37% (76 cases); Tauc gap 13% low and 23% (31 cases, and 1 with no value). Over amorphous materials of all sorts, they were 1% high and 2% for 50 bond lengths, and 1% high and 13% for 53 coordination numbers. No formation energy or thermal conductivity was compared.", "properties": {"density": {"bar": "met", "least_change_taken_as_resolved": "12%"}, "Young's modulus": {"bar": "missed, with an error in a change of 21% (23% among films), against a bar of 11% and 64% for predicting no change", "least_change_taken_as_resolved": "26%"}, "refractive index": {"bar": "missed, with an error in a change of 4.1% among films, against a bar of 3.5% and 19% for predicting no change", "least_change_taken_as_resolved": "7%"}, "dielectric constant κ": {"bar": "missed, with an error in a change of 37% (45% among films), against a bar of 15% and 90% for predicting no change", "least_change_taken_as_resolved": "57%"}, "Tauc gap": {"bar": "missed, with an error in a change of 23%, against a bar of 9% and 39% for predicting no change", "least_change_taken_as_resolved": "26%"}, "mean bond length": {"bar": "missed, with an error in a change of 2.7% among films, against a bar of 2% and 22% for predicting no change", "least_change_taken_as_resolved": "4%"}, "mean coordination number": {"bar": "missed, with an error in a change of 13% (15% among films), against a bar of 10% and 69% for predicting no change", "least_change_taken_as_resolved": "17%"}}}, "known_limit": "In the comparison with measurements, five of nine films with much La or Zr had a calculated κ of 1.6 to 1.8 times the measured one, though two of LaLuO₃ had a third too little. So a rise in κ that comes from adding either may not be real.", "atoms_in_the_cell": {"La": 24, "O": 64, "Ti": 14}, "density_g_per_cm3": 5.469, "youngs_modulus_gpa": 71.724, "mean_coordination": 6.316, "mean_bond_length_angstrom": 2.328, "formation_energy_ev_per_atom": -3.608, "static_dielectric_constant": 22.981, "refractive_index": 2.102, "tauc_gap_ev": 4.807, "bulk_modulus_gpa": 82.541, "shear_modulus_gpa": 26.463, "electronic_dielectric_constant": 4.256, "hse06_gap_between_levels_at_gamma_ev": 4.53, "failures": [], "structure_from_the_learned_potential": {"cubic_cell_side_angstrom": 11.536, "positions_angstrom": {"La": [[1.416, 9.164, 3.348], [2.079, 7.357, 11.396], [10.187, 7.532, 1.188], [4.353, 9.308, 9.433], [2.244, 0.02, 6.649], [5.023, 5.218, 10.797], [0.526, 3.451, 11.24], [5.3, 8.425, 5.134], [0.115, 8.718, 6.851], [0.789, 4.615, 3.219], [6.51, 8.108, 1.673], [9.098, 6.22, 5.432], [9.815, 11.153, 1.725], [2.549, 5.256, 8.51], [7.734, 9.983, 10.181], [7.066, 2.086, 0.666], [9.497, 0.13, 7.186], [9.168, 2.404, 4.454], [3.798, 2.369, 1.43], [6.079, 4.434, 3.73], [1.494, 11.388, 10.897], [6.536, 3.594, 7.489], [3.403, 3.018, 5.439], [6.159, 0.228, 3.753]], "O": [[5.499, 3.898, 1.158], [7.845, 4.145, 5.492], [3.592, 7.051, 9.725], [1.858, 4.839, 5.481], [10.765, 6.381, 7.109], [7.271, 9.38, 3.775], [3.467, 4.725, 3.088], [6.969, 3.807, 10.278], [9.448, 8.751, 5.879], [7.094, 7.13, 6.296], [5.702, 9.787, 0.037], [8.474, 0.366, 11.456], [1.811, 9.638, 5.458], [0.107, 11.066, 7.112], [10.187, 10.736, 9.771], [1.986, 7.152, 7.153], [5.403, 0.518, 1.587], [10.28, 9.036, 3.084], [2.454, 2.039, 10.717], [2.264, 5.007, 10.917], [5.11, 1.547, 10.663], [3.239, 7.435, 4.364], [5.088, 4.325, 5.924], [4.859, 8.117, 7.379], [8.08, 0.979, 2.664], [11.517, 9.29, 0.304], [4.099, 3.64, 9.097], [3.074, 9.62, 11.462], [8.534, 8.972, 0.648], [11.379, 1.786, 9.308], [8.891, 5.356, 8.934], [4.718, 1.674, 7.456], [0.436, 7.233, 4.706], [5.042, 2.328, 3.751], [0.379, 11.195, 2.806], [10.081, 4.645, 3.882], [4.354, 6.86, 1.001], [5.5, 6.746, 3.369], [5.817, 5.539, 8.465], [3.144, 11.533, 8.981], [11.42, 2.268, 3.817], [6.305, 10.7, 8.394], [11.126, 0.995, 0.288], [8.048, 3.59, 2.466], [9.877, 8.191, 8.81], [0.148, 4.522, 8.839], [1.846, 6.909, 2.19], [4.586, 9.587, 2.654], [6.611, 8.026, 9.533], [4.925, 10.842, 5.774], [10.303, 2.368, 6.691], [10.871, 5.062, 1.404], [9.497, 3.058, 11.048], [8.484, 6.527, 2.933], [1.733, 2.522, 7.287], [11.289, 6.959, 10.458], [1.07, 9.223, 9.254], [1.529, 2.778, 1.892], [8.613, 1.317, 8.955], [9.346, 11.291, 4.729], [7.192, 1.04, 6.147], [2.369, 1.089, 4.39], [2.767, 0.173, 1.468], [8.42, 5.708, 0.415]], "Ti": [[5.817, 0.253, 7.044], [4.288, 10.555, 1.157], [3.863, 1.806, 9.473], [0.059, 2.864, 7.868], [10.443, 6.288, 8.836], [3.68, 6.46, 2.691], [1.154, 1.253, 3.059], [11.045, 9.045, 10.018], [8.528, 4.538, 10.561], [6.286, 7.168, 7.955], [9.153, 4.966, 2.252], [1.955, 6.644, 5.459], [9.775, 1.155, 10.324], [9.048, 9.57, 4.359]]}}, "structure_relaxed_by_dft": {"cubic_cell_side_angstrom": 11.514, "positions_angstrom": {"La": [[1.45, 9.148, 3.34], [2.072, 7.339, 11.359], [10.194, 7.5, 1.21], [4.341, 9.283, 9.414], [2.221, 0.042, 6.621], [4.995, 5.205, 10.76], [0.52, 3.44, 11.234], [5.267, 8.436, 5.117], [0.135, 8.699, 6.855], [0.784, 4.595, 3.242], [6.507, 8.08, 1.675], [9.078, 6.201, 5.442], [9.791, 11.123, 1.725], [2.49, 5.212, 8.483], [7.729, 9.945, 10.173], [7.059, 2.094, 0.665], [9.463, 0.1, 7.18], [9.151, 2.388, 4.463], [3.791, 2.38, 1.449], [6.075, 4.456, 3.733], [1.475, 11.369, 10.854], [6.551, 3.575, 7.49], [3.438, 3.013, 5.46], [6.144, 0.223, 3.726]], "O": [[5.492, 3.904, 1.159], [7.852, 4.136, 5.548], [3.58, 7.035, 9.689], [1.868, 4.822, 5.504], [10.756, 6.372, 7.101], [7.25, 9.369, 3.775], [3.45, 4.718, 3.084], [6.946, 3.79, 10.227], [9.43, 8.771, 5.914], [7.076, 7.155, 6.262], [5.687, 9.76, 0.052], [8.447, 0.37, 11.416], [1.849, 9.619, 5.46], [0.105, 11.045, 7.1], [10.165, 10.713, 9.753], [1.993, 7.132, 7.153], [5.368, 0.522, 1.571], [10.259, 9.0, 3.103], [2.457, 2.038, 10.689], [2.269, 4.982, 10.895], [5.118, 1.571, 10.612], [3.233, 7.428, 4.339], [5.079, 4.365, 5.905], [4.838, 8.117, 7.358], [8.062, 0.956, 2.647], [0.003, 9.26, 0.317], [4.087, 3.643, 9.043], [3.057, 9.604, 11.434], [8.535, 8.942, 0.659], [11.382, 1.747, 9.304], [8.851, 5.338, 8.885], [4.73, 1.693, 7.429], [0.452, 7.206, 4.707], [5.066, 2.337, 3.756], [0.378, 11.146, 2.803], [10.052, 4.647, 3.892], [4.361, 6.849, 0.987], [5.481, 6.737, 3.357], [5.824, 5.536, 8.444], [3.158, 11.504, 8.93], [11.362, 2.257, 3.743], [6.361, 10.688, 8.351], [11.104, 1.005, 0.305], [8.025, 3.572, 2.477], [9.84, 8.162, 8.815], [0.116, 4.489, 8.829], [1.831, 6.898, 2.175], [4.553, 9.581, 2.664], [6.582, 8.01, 9.517], [4.927, 10.84, 5.752], [10.288, 2.334, 6.681], [10.85, 5.037, 1.412], [9.467, 3.053, 11.017], [8.446, 6.506, 2.944], [1.744, 2.527, 7.308], [11.257, 6.92, 10.448], [1.06, 9.19, 9.232], [1.531, 2.803, 1.884], [8.604, 1.359, 8.92], [9.329, 11.268, 4.716], [7.195, 1.05, 6.128], [2.348, 1.138, 4.352], [2.726, 0.174, 1.467], [8.385, 5.689, 0.41]], "Ti": [[5.823, 0.266, 7.027], [4.27, 10.533, 1.156], [3.853, 1.813, 9.44], [0.054, 2.83, 7.863], [10.406, 6.269, 8.823], [3.669, 6.446, 2.67], [1.144, 1.242, 3.01], [11.014, 9.017, 10.012], [8.499, 4.529, 10.519], [6.272, 7.165, 7.923], [9.13, 4.948, 2.257], [1.976, 6.625, 5.459], [9.748, 1.158, 10.294], [9.03, 9.546, 4.371]]}}, "run_times": ["melt and quench on the learned potential PET-MAD-S 1.6, 6 runs (99 to 102 atoms): 5,185 to 8,917 s each on 4 vCPUs (Intel Xeon).", "r²SCAN+rVV10 relaxation in VASP, 6 runs (99 to 102 atoms): 559 to 1,352 s each on 16 vCPUs (AMD EPYC).", "r²SCAN response to a field in VASP, 4 runs (99 to 102 atoms): 1,730 to 3,214 s each on 16 vCPUs (AMD EPYC, Intel Xeon).", "r²SCAN+rVV10 force constants in VASP, 4 runs (99 to 102 atoms): 778 to 1,743 s each on 16 vCPUs (AMD EPYC, Intel Xeon).", "r²SCAN+rVV10 elastic constants in VASP, 6 runs (99 to 102 atoms): 1,292 to 4,416 s each on 16 vCPUs (AMD EPYC, Intel Xeon).", "HSE06 levels in VASP, 4 runs (99 to 102 atoms): 370 to 573 s each on 16 vCPUs (AMD EPYC, Intel Xeon).", "r²SCAN optical spectrum in VASP, 4 runs (99 to 102 atoms): 995 to 2,092 s each on 16 vCPUs (AMD EPYC, Intel Xeon).", "r²SCAN response to a field in VASP (again, by damped steps, as the Born charges had missed their sum rule) (102 atoms): 2,211 s on 16 vCPUs (AMD EPYC)."]}